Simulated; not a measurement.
{"formula": "Cu2Ga2TeS3", "space_group": "C2", "property": "point defect", "of": {"defect": "Si on Ga's site"}, "method": {"name": "r²SCAN supercell at one k-point, searched from several starting structures in PBEsol, corrected for its size, and set against HSE06's band edges", "program": "VASP 6.6.1, with our DFT code for the band edges and the permittivity, and pydefect 0.10.1 for the correction"}, "notes": ["Charges from +1 to −1 were calculated, in a supercell of 48 atoms whose images lie 10.3 Å apart. There, at one mean-value k-point, away from Γ, VASP relaxed eleven defect structures with PBEsol, and then, with r²SCAN, the best at each charge that the defect held. A relaxation stops, often at its first step in the second functional, once it is predicted to gain under 4 meV more in the first or 8 meV in the second, and that gain is counted. One that runs out of steps may have up to 50 meV left. The size correction (after Kumagai and Oba) uses a static permittivity of 10.7 to 11.6 by axis.", "Only the nearest neighbours are listed, so longer bonds may be left out.", "The remaining notes are on the crystal's structure and ground state.", "r²SCAN puts Cu's and Ag's filled d levels too high, so such a compound's gap is typically 0.6 to 1.1 eV too narrow, and can close."], "caution": "Some of these results are doubtful; see the notes after them.", "values": {"host_band_gap_eV": 1.77, "stable_charges": [1, -1], "further_charges_may_be_stable": true, "transition_levels": [{"charges": "+1/-1", "above_valence_band_eV": 1.61, "below_conduction_band_eV": 0.16}], "formation_energy_with_fermi_level_at_valence_band_top_eV": {"+1": -0.2, "0": 1.49, "-1": 3.03}, "formation_energy_with_fermi_level_in_mid_gap_eV": 0.69, "growth_for_these_energies": {"favours_the_defect": "most", "chemical_potentials_from_elements_at_0_K_eV": {"Si": -0.28, "Ga": -0.82}, "in_equilibrium_with": ["the phases into which the crystal would decompose, in its place", "solid CuGaS₂ from the Materials Project", "solid Cu₄Si from our own calculations", "solid SiS₂ from the Materials Project", "solid Cu₅Si₂S₇ (structure by analogy)"]}, "capture_of_a_carrier": {"charge_before": -1, "captures": "hole", "zero_phonon_line_eV": 1.54, "relaxation_energy_eV": 0.43, "mean_phonon_energy_meV": 23, "huang_rhys_factor": 18.7, "classical_barrier_to_nonradiative_capture_eV": 0.73, "emission_peak_if_radiative_eV": 1.12, "emission_width_at_300_K_eV": 0.36}}, "structure": {"cell": {"a": 12.141, "b": 5.484, "c": 5.513, "beta": 116.31}, "sites": [["Cu", "4c", 0.1382, 0, 0.8629], ["Ga", "4c", 0.1301, 0.5417, 0.3961], ["Te", "2a", 0, 0.2593, 0], ["S", "2b", 0, 0.78, 0.5], ["S", "4c", 0.25, 0.2769, 0.746]], "relaxed_in": "r²SCAN", "starting_structure": "a calculated one from the Open Quantum Materials Database"}, "ground_state": {"method": "r²SCAN", "program": "our DFT code", "energy_above_hull_meV_per_atom": 42, "magnetic_order": "none"}, "notes_on_the_results": {"notes": ["Aligned by the mean electrostatic potential, HSE06's valence-band top lies 0.63 eV below r²SCAN's, and its conduction-band bottom 0.17 eV above r²SCAN's, whose gap is 0.98 eV with the supercell's settings. These values leave out spin–orbit coupling, which narrows the ground state's gap by 0.02 eV. Unless it is said below, a deep level stays put while those edges move, so its depth changes by that edge's shift.", "The level (+1/−1) takes more than one electron at once, but there the charge 0 lies 0.07 eV higher, so near that a negative U isn't shown.", "At a charge of +1, it has 3 S at 2.17 to 2.20 Å and 1 Te at 2.51 Å, where Ga had 3 S at 2.31 to 2.34 Å and 1 Te at 2.57 Å. At a charge of −1, it has 3 S at 2.44 to 2.49 Å, 1 Cu at 2.58 Å and 1 Te at 2.86 Å, where Ga had 3 S at 2.31 to 2.34 Å and 1 Te at 2.57 Å, and lies 0.7 Å off the site.", "These energies put the crystal 42 meV per atom above its competing phases of other formulas, so it is taken as level with them, which narrows the chemical potentials' range or fixes them.", "At a charge of −1 the defect can capture a hole from the valence-band top, which frees 1.54 eV. The atoms then move, by 5.2 amu^½ Å in mass-weighted distance, and give 0.43 eV to phonons, so the emission peaks at 1.12 eV. Of that relaxation, 0.04 eV is the correction for the cell's size, mostly for the ions' polarisation beyond it. The motion and its forces are only those within the cell. By the forces that set off that motion, the phonons' mean energy is 23 meV, and so the Huang–Rhys factor is 19. That makes the band 0.23 eV wide at half its height in the cold, and 0.36 eV at 300 K. The two states' parabolas cross 0.73 eV up, which is the classical barrier to capture without light. Any error in HSE06's gap passes into these energies. This capture is at the level (0/−1), 1.54 eV above the valence-band top and 0.23 eV below the conduction-band bottom. That isn't among the levels above, since the state at a charge of 0 misses being stable by 0.07 eV where it comes nearest. In that state, with one unpaired electron and 70% of the atoms' spin on one Si and three S, it has 3 S at 2.28 to 2.33 Å and 1 Te at 2.61 Å, where Ga had 3 S at 2.31 to 2.34 Å and 1 Te at 2.57 Å, and lies 0.3 Å off the site. Stiff modes rule the phonons' mean energy, so the Huang–Rhys factor is a lower bound. In our tests in GaN, this method's emission peaks were 0.15 to 0.9 eV too low.", "With the Fermi level less than 0.20 eV above the valence-band top its energy is below zero, so it would form until it had pushed the Fermi level back."], "on_the_method": {"known_error": "Twenty donors' levels were 0.15 eV from measured ones on average, but the seven deeper than 0.1 eV were 0.4 off and the worst 1.4; formation energies were 0.5 eV off for Schottky and Frenkel pairs, nearly all in halides, and a like calculation of neutral oxygen vacancies was 0.8 eV off."}}, "run_times": {"this_property": ["Our DFT code, r²SCAN single point (8 atoms, 60 k-points): 8 s on 4 vCPUs (AMD EPYC).", "Our DFT code, HSE06 single point with band energies (8 atoms, 5×5×5 k-mesh, bands at 3 k-points): 2.5 min on 16 vCPUs (AMD EPYC).", "Our DFT code, r²SCAN single point with band energies (8 atoms, 128 k-points, bands at 4 k-points): 13 s on 4 vCPUs (AMD EPYC).", "Our DFT code, r²SCAN DFPT Γ-point phonons, permittivity and Born charges with their ground state (8 atoms, 128 k-points, 432-point k-mesh for the density and further k-points of its own for the field's response): 2.4 min on 16 vCPUs (AMD EPYC).", "pydefect, finite-size charge corrections, 12 runs: 2 s each on 4 vCPUs (AMD EPYC), summing to 24 s.", "Its runs, timed or not, include those on the perfect crystal, and any on an element, but not those behind its hull of competing phases."]}}